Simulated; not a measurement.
{"formula": "C6H8AgIN2", "space_group": "P-1", "property": "Bader charges", "method": {"name": "r²SCAN+rVV10, with Bader's analysis of the density", "program": "our DFT code", "known_error": "In our tests on over 100 crystals, our DFT code's and VASP's mean charges of an element differed by 0.01 e in the median, and by about 0.3 e at most, in perchlorates, where our DFT code's match a calculation with all the electrons."}, "notes": ["Sites are numbered by element in the order of the structure's list, and are given only where an element's atoms differ by 0.05 e or more.", "A Bader charge is not an oxidation state: in a salt it's usually smaller, and in an alloy it also counts how the atoms share the space.", "Our own script averages the atoms' charges, and gives any maximum of the density on a bond between two like atoms of a non-metal or metalloid to those atoms.", "The values leave out spin–orbit coupling.", "The remaining notes are on the crystal's structure and ground state.", "r²SCAN+rVV10 puts Cu's and Ag's filled d levels too high, so such a compound's gap is typically 0.6 to 1.1 eV too narrow, and can close."], "caution": "The crystal's structure or ground state is in some doubt; see the notes after the results.", "structure": {"cell": {"a": 4.496, "b": 9.459, "c": 10.604, "alpha": 111.92, "beta": 94.2, "gamma": 96.03}, "sites": [["Ag", "2i", 0.2349, 0.028, 0.4236], ["C", "2i", 0.1583, 0.2194, 0.1358], ["C", "2i", 0.3073, 0.3448, 0.2474], ["C", "2i", 0.3807, 0.6007, 0.9064], ["C", "2i", 0.4596, 0.7807, 0.1565], ["C", "2i", 0.4576, 0.563, 0.7745], ["C", "2i", 0.4592, 0.2709, -0.0126], ["N", "2i", 0.2308, 0.1821, 0.0085], ["N", "2i", 0.3325, 0.9263, 0.197], ["H", "2i", -0.0299, 0.1456, 0.1483], ["H", "2i", 0.1427, 0.9114, 0.1309], ["H", "2i", 0.1961, 0.5323, 0.9272], ["H", "2i", 0.238, 0.3694, 0.3482], ["H", "2i", 0.2956, 0.6935, 0.1671], ["H", "2i", 0.335, 0.4639, 0.6901], ["H", "2i", 0.3401, 0.2026, 0.7712], ["H", "2i", 0.4835, 1.0082, 0.187], ["I", "2i", 0.1854, 0.7631, 0.496]], "relaxed_in": "r²SCAN+rVV10", "starting_structure": "a measured one from the Crystallography Open Database"}, "values": {"mean_charges_e": {"Ag": 0.36, "C": 0.22, "N": -1.21, "H": 0.15, "I": -0.42}, "charges_of_unlike_sites_e": {"C1": 0.54, "C2": -0.03, "C3": -0.04, "C4": 0.35, "C5": -0.04, "C6": 0.53, "N1": -1.32, "N2": -1.11, "H1": 0.06, "H2": 0.44, "H3": 0.04, "H4": 0.08, "H5": 0.03, "H6": 0.09, "H7": 0.04, "H8": 0.39}, "mean_basin_volumes_Å3": {"Ag": 21.5, "C": 9.9, "N": 14.6, "H": 6.3, "I": 45.9}}, "ground_state": {"method": "r²SCAN+rVV10", "program": "our DFT code", "energy_above_hull_meV_per_atom": 175, "magnetic_order": "none"}, "notes_on_the_results": {"notes": ["The remaining notes are on the crystal's structure and ground state.", "The crystal's relaxation moved far from the starting structure.", "Its volume ends 7% smaller and its cell's b ends 8% shorter than in the measured structure from which it began. The calculation leaves out thermal and zero-point expansion."]}, "run_times": {"this_property": ["Our DFT code, r²SCAN+rVV10 single point with Bader charges (36 atoms, 112 k-points): 21 s on 16 vCPUs (AMD EPYC)."]}}